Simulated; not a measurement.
{"formula": "FePt", "space_group": "P4/mmm", "property": "Raman spectrum", "method": {"name": "harmonic modes at Γ, from force constants by displacements in r²SCAN", "program": "The DFT code, with our own scripts for the modes and their symmetries", "known_error": "In our tests on 8 metals, half of 23 measured Raman lines were met within 2.1%, but three were 13 to 15% off."}, "notes": ["Scattering by magnons is left out.", "The k-points can move a metal's low modes far: in our tests a denser mesh raised one by half in one metal, and made a large imaginary one real in another.", "The values leave out spin–orbit coupling.", "The remaining notes are on the crystal's structure and ground state.", "r²SCAN can give a metal moments that are too large, or that the real one lacks, and can choose the wrong order."], "values": {"lines_allowed_by_symmetry": 0, "strongest_line_cm-1": null, "strongest_line_percent_of_area": null, "strongest_line_efficiency_1e-9_per_cm_per_sr": 0, "total_efficiency_1e-9_per_cm_per_sr": 0, "lines": [], "optical_modes_by_where_symmetry_allows_them": {"infrared": "A2u + Eu"}}, "structure": {"cell": {"a": 2.732, "c": 3.726}, "sites": [["Fe", "1a", 0, 0, 0], ["Pt", "1d", 0.5, 0.5, 0.5]], "relaxed_in": "r²SCAN", "starting_structure": "a measured one from the Crystallography Open Database"}, "ground_state": {"method": "r²SCAN", "program": "dft", "energy_above_hull_meV_per_atom": 0, "magnetic_order": "ferromagnetic"}, "notes_on_the_results": {"notes": ["There is no first-order Raman line. Weaker scattering by pairs of phonons isn't calculated.", "A separate calculation of its harmonic spectrum, by frozen waves, found no imaginary mode at its own wavevectors."]}, "run_times": {"this_property": ["r²SCAN finite-difference Γ-point phonons with their ground state (2 atoms, 6,936 k-points, spin-polarised): 58 s on 16 vCPUs (Intel Xeon)."]}}